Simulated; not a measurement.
{"formula": "BaWN3", "space_group": "P1", "property": "band gap", "method": {"name": "HSE06, without phonons or spin–orbit coupling, but for the values that name the coupling", "program": "dft", "known_error": "In our tests on 150 semiconductors to which it gave 1 to 4 eV, HSE06 missed the measured gap by 0.3 eV on average, and was up to about 1 eV too narrow in ionic ones."}, "notes": ["HSE06's band edges were sought on its k-mesh, at points where the ground state's bands lie at or near their edges, and where its own levels pointed to a narrower gap. So a place that symmetry doesn't fix is usually taken from those bands, and is only rough.", "The change that spin–orbit coupling makes to the gap is from HSE06 made self-consistent with it.", "In our tests on 16 gaps under 4 eV, HSE06 with the coupling was 0.2 eV narrower than measured on average, and it can be 1 eV narrower in an ionic crystal.", "Coordinates of k are in the reciprocal axes of the conventional cell."], "caution": "The crystal's structure or ground state is in some doubt; see the notes after the results.", "structure": {"cell": {"a": 5.654, "b": 6.469, "c": 6.652, "alpha": 61.06, "beta": 67.77, "gamma": 68.44}, "sites": [["Ba", "1a", 0, 0, 0], ["Ba", "1a", 0.3891, 0.6183, 0.5588], ["W", "1a", 0.3105, 0.2619, 0.2344], ["W", "1a", 0.7438, 0.0398, 0.5669], ["N", "1a", 0.0732, 0.098, 0.5161], ["N", "1a", 0.1754, 0.5461, 0.0348], ["N", "1a", 0.4619, 0.0434, 0.0788], ["N", "1a", 0.5478, 0.0792, 0.8487], ["N", "1a", 0.5794, 0.2886, 0.3204], ["N", "1a", 0.8224, 0.7574, 0.5423]], "relaxed_in": "r²SCAN", "starting_structure": "a calculated one from the Alexandria database"}, "values": {"band_gap_eV": 2.34, "gap_type": "indirect", "valence_top_at": "zone-boundary point k = (0.5, 0, 0)", "conduction_bottom_at": "near k = (0.14, 0.57, 0.43)", "least_direct_gap_eV": 2.47, "least_direct_gap_at": "near k = (0.13, −0.04, 0.46)", "band_gap_with_spin_orbit_eV": 2.19, "least_direct_gap_with_spin_orbit_eV": 2.33}, "ground_state": {"method": "r²SCAN", "program": "dft", "energy_above_hull_meV_per_atom": 85, "band_gap_eV": 1.74, "band_gap_with_spin_orbit_eV": 1.59, "magnetic_order": "none"}, "notes_on_the_results": {"notes": ["The remaining notes are on the crystal's structure and ground state.", "Another structure of this formula, one from the Materials Project in space group P2_1/c, lies 48 meV per atom below the crystal."]}, "run_times": {"this_property": ["HSE06 single point with band energies, 2 runs (10 atoms): 26 s (3×3×3 k-mesh, bands at 5 k-points) and 30 s (60 k-points, bands at 8 k-points) on 16 vCPUs (Intel Xeon).", "HSE06+SOC single point with band energies (10 atoms, 3×3×3 k-mesh, bands at 5 k-points): 2.5 min on 16 vCPUs (Intel Xeon).", "Together these used 55 vCPU-minutes."]}}